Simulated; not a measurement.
{"formula": "Sm3AuO6", "space_group": "P-1", "property": "electric field gradients and quadrupole couplings", "method": {"name": "r²SCAN", "program": "our DFT code", "known_error": "These runs use's own PAW data, which differ from the ground state's."}, "notes": ["The gradients are for atoms at rest. Vzz is the tensor's principal value of largest size. A coupling is the size of eQVzz/h, for the isotope's tabulated quadrupole moment Q (Stone, IAEA, INDC(NDS)-0833, 2021). A site's number counts its element's sites in the structure's order.", "Spin–orbit coupling is left out, which can move the gradients at and beside Au. In our tests it moved some heavy elements' by next to nothing, and Bi's in Bi₂Se₃ by over half.", "Any hyperfine field from the 4f moments of Sm is left out.", "The remaining notes are on the crystal's structure and ground state.", "Sm is calculated as trivalent, with its 4f electrons held in the core, so their moment and levels are left out. Its PAW file is pslibrary's, regenerated with an added f projector that was set by agreement with VASP.", "Sm's empty 4f level may really lie below the conduction band, and narrow the gap.", "The gap in r²SCAN is usually too narrow, unless a real 4f level lies inside it.", "The ground state's values with spin–orbit coupling are our DFT code's without it, plus the changes that VASP finds in r²SCAN, since our DFT code can't add it with our PAW files that hold 4f electrons in the core."], "caution": "Some of these results are doubtful; see the notes after them.", "structure": {"cell": {"a": 3.727, "b": 5.629, "c": 7.073, "alpha": 90.74, "beta": 103.02, "gamma": 91.11}, "sites": [["Sm", "1a", 0, 0, 0], ["Sm", "2i", 0.3896, 0.471, 0.7335], ["Au", "1b", 0, 0, 0.5], ["O", "2i", 0.1293, 0.7923, 0.2954], ["O", "2i", 0.1555, 0.3003, 0.3835], ["O", "2i", 0.4834, 0.7443, 0.9792]], "relaxed_in": "r²SCAN", "starting_structure": "a measured one from the Crystallography Open Database"}, "values": {"sites": {"Sm1": {"Vzz_1e21_V_per_m2": null}, "Sm2": {"Vzz_1e21_V_per_m2": null}, "Au": {"Vzz_1e21_V_per_m2": 14.1, "asymmetry": 0.47, "Vzz_axis": "at 84° to its shortest bond (to O)", "isotope": "197Au", "quadrupole_coupling_size_MHz": 187, "highest_NQR_line_MHz": 96.8}, "O1": {"Vzz_1e21_V_per_m2": 12.9, "asymmetry": 0.1, "isotope": "17O", "quadrupole_coupling_size_MHz": 7.96, "highest_NQR_line_MHz": 2.38}, "O2": {"Vzz_1e21_V_per_m2": 12.7, "asymmetry": 0.21, "isotope": "17O", "quadrupole_coupling_size_MHz": 7.89, "highest_NQR_line_MHz": 2.35}, "O3": {"Vzz_1e21_V_per_m2": -1.52, "asymmetry": 0.49, "isotope": "17O", "quadrupole_coupling_size_MHz": 0.939, "highest_NQR_line_MHz": 0.27}}}, "ground_state": {"method": "r²SCAN", "program": "our DFT code", "energy_above_hull_meV_per_atom": 0, "magnetic_order_without_4f_moments": "none"}, "notes_on_the_results": {"notes": ["In 10²¹ V/m², Vzz comes out as +29.8 (asymmetry 0.15) at Sm1 and −6.08 (asymmetry 0.46) at Sm2. That isn't given as a value, since the 4f electrons are frozen as a round shell, which leaves out their own gradient.", "By Löwdin's projections in our DFT code, Au's d orbitals hold 9.01 electrons, and dxy + dx²−y² − (dxz + dyz)/2 − dz² is −0.66, with z along the axis of Vzz. These counts move charge from anions to cations, so they compare only between sites with like neighbours, and to about 0.03 electron. A positive imbalance makes Vzz more positive, but uneven p orbitals, which aren't counted, often outweigh it.", "The gradient at Au is less sure than the known error says. Those of linear gold(I) were 11 to 38% too small, and those of square-planar gold(III) up to 1.9 mm/s off, most of all where the measured one is near zero."]}, "run_times": {"this_property": ["Our DFT code, r²SCAN single point with electric field gradients (10 atoms, 288 k-points): 46 s on 4 vCPUs (Intel Xeon).", "Our DFT code, r²SCAN single point (10 atoms, 288 k-points): 12 s on 16 vCPUs (AMD EPYC).", "Together these used 6.3 vCPU-minutes."]}}